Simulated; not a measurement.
{"title": "A matched pair for the selective deposition of Ru: Ru(EtCp)₂, with MeSH as the inhibitor, on Ru(0001) and on Si₃N₄", "precursor": "Ru(EtCp)₂ [bis(ethylcyclopentadienyl)ruthenium]", "inhibitor": "MeSH [methanethiol]", "co-reactant": "H₂ [hydrogen]", "series": ["Selective deposition: Ru(EtCp)₂ [bis(ethylcyclopentadienyl)ruthenium], after each inhibitor, on two surfaces. The first is bare Ru(0001), and the second is amorphous Si₃N₄ with 4.3 NH₂ and 4.3 NH per nm²"], "method": "Plane-wave PAW DFT, on periodic slabs. Learned potentials quenched any glass and proposed the poses and paths, and r²SCAN+rVV10 refined the lowest, so it gives the structures, bond lengths and charges. The other functionals' energies are single points on those structures, with hybrids only where the slab has a gap. A lower pose or path may exist, and only a few sorts of first reaction were searched. On a layer those were up to three sorts at what is left of the surface, and one attack on the inhibitor.", "known_errors": "Such calculations failed our test of whether they predict a measured selectivity. A kinetic rule, which we fixed beforehand, turned their energies into a call of growth on one surface, on the other, or with no selectivity. It was right for 22 of 50 published cases (44%), where always saying “no selectivity” is right for 25. Of the 25 selective cases it got 6 and had 3 backwards, and it called 9 of the other 25 selective. Where all the functionals agreed it was right for 19 of 38. On 24 further cases it got 11, as does that same guess. This tests the slabs, the energies and that rule together, and says nothing of any one energy's accuracy. The simpler comparisons of rates that are given here weren't tested themselves, and neither they nor the methods' agreement should be read as a forecast of whether or where a film grows. Each surface is one small, ideal patch, which is taken to stay as it is. A rate is that of the most reactive site that was found, however scarce, so a face with few such sites can seem as reactive as one with many. Steps, grain boundaries, dirt, later reactions, the precursor's decomposition in the gas and the growth of nuclei are left out, so a ratio of first steps' rates isn't a film's selectivity. This method's transition states missed our check against measurements: r²SCAN+rVV10 put 18 of 19, mostly of small molecules on silicon and metals, lower against the gas than experiments do, and was off by 0.38 eV on average (76% of their mean size, or 3.7 decades in a rate at 250 °C), and rev-vdW-DF2 by 0.30 eV (59%). A second check judged r²SCAN+rVV10's mean errors by pass marks that we fixed beforehand. Its measurements are mostly of small molecules, and its desorptions mostly of weakly bound ones, near 200 K. The 55 free-energy barriers to desorption from metals were 22% off, mostly too high, which passes, but is no better than guessing one value for all (rev-vdW-DF2 was 30% off, mostly too low, and misses). Without Au and Ag r²SCAN+rVV10's error is 32%, which would miss. The 31 on bare oxides and graphite were 18% off, which passes (rev-vdW-DF2 was 29% off, and misses). The 20 prefactors of desorption were 1.5 decades off, mostly too high, which only just passes, but is no better than guessing one value for all. The 16 free-energy barriers to a first reaction on metals were 26% off, mostly too low, which misses (rev-vdW-DF2 was 26% off, mostly too low, and misses). The 14 free-energy barriers to a layer's decomposition on metals were 51% off, mostly too high, which misses, and is no better than guessing one value for all (rev-vdW-DF2 was 50% off, and misses). The worst was four times too high, in a perfect layer that left its fragments no free site, and 3 more layers gave no value. The 10 chances that a precursor reacts at a collision were 4.2 decades off, too high in 8, which misses, and is no better than guessing one value for all (rev-vdW-DF2 was 4.0 decades off, too high in 8, and misses). About half of those references are our estimates from the dose that saturates a face, whereas the calculation is for its best site. The 12 chances that H₂ or CH₄ reacts at a collision with a metal were 1.6 decades off, too high in 12, which passes (rev-vdW-DF2 was 1.0 decades off, too high in 10, and passes). The 43 full layers' densities were 27% off, which misses. On metals the outcome was right for 42 of 43 molecules that react on heating, and 18 of 27 that leave whole, which misses. Another 5 of its slowest cases hadn't ended. No rate was checked for a precursor of Mo, Ru or Hf, on a native oxide, or for any precursor on a layer. The Si₃N₄ slab isn't in its lowest form. The values here count from the slab as it was prepared, unless they say otherwise.", "definitions": "Energies are electronic ones, in eV, with no zero-point term. A binding energy, a top and a reaction energy count from the surface and the molecule apart, and are negative where they lie lower. A reaction's top is its highest saddle, or what stands in for one, and its products may lie higher still. Its barrier is that top above the whole molecule's bound state, as it's given. No barrier was searched between that state and the gas or a path's start, so the desorption barrier is taken as the binding's size. A reaction's values are those of the site where its path was followed, and its product may lie lower at another. A table of the fastest reaction's rates takes each method's own fastest at each temperature. But on a layer each reaction's way in from the gas was followed too, and gives the top where it's the harder step. A layer's loss counts from the intact layer, with any co-reactant apart. It's that of one of the better-held molecules, so a weaker one may go sooner, and the last ones later. A method that has no value for it is given r²SCAN+rVV10's in the fates. Those and the uptakes are a freshly dosed layer's, before any co-reactant. A star marks what is bound to the surface, and ·H a molecule or ligand that has taken up a hydrogen.", "rates": {"about": "Rates are by transition-state theory, from each named method's energies on r²SCAN+rVV10's structures, with a value for each temperature. The spread is the range of the methods' logarithms. rev-vdW-DF2 and optB88-vdW are close kin, so their agreement shows little. Gases are ideal, with their translation, rigid rotation, symmetry number and spin. Calculated vibrations are r²SCAN+rVV10's harmonic ones, of the whole molecule and of the surface's light atoms that it engages. A small imaginary one counts as real, and any under 50 cm⁻¹ is raised to that. Estimated vibrations come from a rule of ours, which turns a gas's rigid motions into soft vibrations and is fitted to calculated ones, so their prefactors are only typical ones. On 919 calculated states, most of them outside that fit, it misses the free energy's thermal part by 12% on average (about 13-fold in a rate at 280 °C), and by far more with bulky ligands, so it's shifted to match a like calculated state where there is one. For a bulky precursor that is bonded or reacting on an insulator's layer, that shift instead comes from fits of ours to how tightly its structure is held, made on about 4,000 calculated states. With each face left out in turn, they miss those states' thermal part by 5% on average (about threefold in a rate at 250 °C). They're less sure in the most crowded states, and at a top that is no saddle. On a conductor's layer the same fits are used, and are less sure, since they were made on insulators. They're corrected there by half of their mean miss on the clean face, for that precursor or else for others. Every site is taken to cover 0.2 nm², to match the calculated one, to ignore its neighbours and to trap each molecule that strikes it while it's empty. Desorption follows from that by detailed balance. “At once” marks a constant over kT/h, about 10¹³ s⁻¹, where this theory fails and no spread is given. A reaction's rate is how fast an unreacted site is converted for good, if that were its only reaction. A product can fall back until its by-product leaves, or until a further step uses it up, which is assumed to take a second. Only the time that a site spends unreacted is counted, so a rate can exceed that step's. A layer's group that leaves as a molecule counts as lost only once it's in the gas. An H atom that splits off an arriving molecule on a metal is assumed not to return. The rate includes the wait for a molecule, so it can't exceed the collisions, and methods that all reach that limit may still differ on the barrier. Tunnelling, other conformers and a weakly bound molecule's free gliding are left out, so the spread isn't the whole error. These are single steps on an ideal face, and not rates of growth.", "celsius": [150, 250, 350], "pressures_Pa": {"precursor": 10, "inhibitor": 100, "co-reactant": 100}}, "surfaces": {"Ru(0001)": {"is": "bare Ru(0001)", "work_function_eV": {"r²SCAN+rVV10": 5.15}}, "Si₃N₄": {"is": "amorphous Si₃N₄ with 4.3 NH₂ and 4.3 NH per nm²", "note": "This is one patch of 1.2 nm² of one glass, whose sites differ from each other and from other patches'. Its top has tetrahedra that share an edge, which may be unusually reactive.", "slab's_band_edges_from_the_vacuum_eV": {"r²SCAN+rVV10": {"highest_filled": -4.53, "lowest_empty": -0.76}, "HSE06-D3(BJ)": {"highest_filled": -5.15, "lowest_empty": -0.75}}}}, "precursor_on_the_clean_surfaces": {"Ru(0001)": {"cell": "1.01 nm², 64 atoms before the gas, 3×3 k-points and 510 eV", "doubts": ["Some of these results are doubtful; see the notes after them."], "whole_molecule": {"held_by": "3 bonds between its Ru and the face's Ru and 5 bonds between its C and the face's Ru", "shortest_distances_Å": {"its Ru to the face's Ru": 2.56, "its C to the face's Ru": 2.14}, "its_most_stretched_bond": "Ru–C, by 114%", "bader_charge_of_the_bound_molecule_e": -0.38, "binding_energy_eV": {"r²SCAN+rVV10": -3.15, "rev-vdW-DF2": -2.7, "optB88-vdW": -2.62, "spread": "0.53 eV (17%)"}, "vibrations": "calculated", "desorption": {"log10_prefactor_per_second_at_250_C": 18.1, "log10_rate_constant_per_second": {"r²SCAN+rVV10": [-20.3, -13.0, -8.0], "rev-vdW-DF2": [-15.0, -8.6, -4.3], "optB88-vdW": [-14.0, -7.9, -3.7], "spread": [6.3, 5.1, 4.3]}}}, "fastest_reaction_by_r²SCAN+rVV10_at_250_C": {"equation": "Ru(EtCp)₂ → C₁₄H₁₇Ru* + H*, by C–H scission", "doubts": ["Its top is the highest structure on the lowest way through all that DFT's search calculated, and may be no true saddle.", "Some of these results are doubtful; see the notes after them."], "sort": "scission of one of its C–H bonds", "lengths_at_its_top_Å": {"C–H, parting": 1.44}, "bader_charge_of_the_gas's_atoms_at_its_end_e": -0.59, "barrier_eV": {"r²SCAN+rVV10": 0.21, "rev-vdW-DF2": 0.18, "optB88-vdW": 0.22, "spread": "0.04 eV (19%)"}, "reaction_energy_eV": {"r²SCAN+rVV10": -3.94, "rev-vdW-DF2": -3.44, "optB88-vdW": -3.31, "spread": "0.63 eV (16%)"}, "vibrations": "calculated", "log10_prefactor_per_second_at_250_C": 13.0, "notes_on_the_results": {"doubts": ["An approximate top stands in for its transition state, so its rate is rough.", "On its path the molecule comes near its periodic image, so the values include that contact."]}}, "log10_rate_of_the_fastest_reaction_per_site_per_second": {"r²SCAN+rVV10": [4.2, 4.1, 4.1], "rev-vdW-DF2": [4.2, 4.1, 4.1], "optB88-vdW": [4.2, 4.1, 4.1], "spread": [0.0, 0.0, 0.0]}, "other_reactions": [{"equation": "Ru(EtCp)₂ → Ru(EtCp)* + EtCp*", "no_result": "DFT followed it, but its top, its product or its rate was unsound, so its values are left out. As calculated it wasn't clearly faster than those that are given, though it might be."}], "notes_on_the_results": {"doubts": ["The bound molecule comes within 2.3 Å of its periodic image, so its energy includes that contact.", "The bound molecule has a bond far longer than in the gas (Ru–C, by 114%), so it's only loosely called whole. Its binding, and the barriers that count from it, are those of a molecule that has already opened or partly come apart."]}}, "Si₃N₄": {"cell": "1.16 nm², 105 atoms before the gas, 1×1 k-points and 510 eV", "doubts": ["Some of these results are doubtful; see the notes after them."], "whole_molecule": {"held_by": "no bond or hydrogen bond, going by distances", "shortest_distances_Å": {"its H to the face's Si": 2.65}, "bader_charge_of_the_bound_molecule_e": -0.01, "binding_energy_eV": {"r²SCAN+rVV10": -0.91, "rev-vdW-DF2": -0.8, "optB88-vdW": -1.08, "HSE06-D3(BJ)": -1.05, "ωB97M-V": -1.04, "spread": "0.28 eV (31%)"}, "vibrations": "calculated", "desorption": {"log10_prefactor_per_second_at_250_C": 17.6, "log10_rate_constant_per_second": {"r²SCAN+rVV10": [8.0, 9.8, 11.0], "rev-vdW-DF2": [9.3, 10.9, 12.0], "optB88-vdW": [6.0, 8.2, 9.7], "HSE06-D3(BJ)": [6.3, 8.5, 9.9], "ωB97M-V": [6.5, 8.6, 10.0], "spread": [3.3, 2.7, 2.3]}}}, "fastest_reaction_by_r²SCAN+rVV10_at_250_C": {"equation": "N–H* + Ru(EtCp)₂ → N–Ru(EtCp)* + EtCpH", "doubts": ["Some of these results are doubtful; see the notes after them."], "sort": "exchange of its EtCp with the face's N–H", "lengths_at_its_top_Å": {"N–H, parting": 1.43, "H–C, forming": 1.29, "Ru–N, forming": 2.11}, "barrier_eV": {"r²SCAN+rVV10": 2.53, "rev-vdW-DF2": 2.42, "optB88-vdW": 2.37, "HSE06-D3(BJ)": 2.73, "ωB97M-V": 3.03, "spread": "0.66 eV (26%)"}, "reaction_energy_with_the_by_product_in_the_gas_eV": {"r²SCAN+rVV10": 1.74, "rev-vdW-DF2": 1.67, "optB88-vdW": 1.47, "HSE06-D3(BJ)": 1.69, "ωB97M-V": 1.82, "spread": "0.35 eV (20%)"}, "desorption_barrier_of_the_by_product_eV": {"r²SCAN+rVV10": 0.66, "rev-vdW-DF2": 0.56, "optB88-vdW": 0.74, "HSE06-D3(BJ)": 0.54, "ωB97M-V": 0.48, "spread": "0.26 eV (39%)"}, "vibrations": "calculated", "log10_prefactor_per_second_at_250_C": 12.3, "notes_on_the_results": {"doubts": ["A stretch of its way has no located saddle, and a higher one may lie there.", "A path with a saddle 0.18 eV lower was passed over, for its poorer product or its other stages."]}}, "log10_rate_of_the_fastest_reaction_per_site_per_second": {"r²SCAN+rVV10": [-20.0, -16.4, -14.0], "rev-vdW-DF2": [-20.1, -16.5, -14.1], "optB88-vdW": [-16.2, -13.4, -11.4], "HSE06-D3(BJ)": [-20.8, -17.1, -14.5], "ωB97M-V": [-24.4, -20.1, -17.0], "spread": [8.2, 6.7, 5.6]}, "notes_on_the_results": {"doubts": ["The bound molecule comes within 2.7 Å of its periodic image, so its energy includes that contact."]}}}, "inhibitor_on_the_clean_surfaces": {"Ru(0001)": {"cell": "1.01 nm², 64 atoms before the gas, 3×3 k-points and 510 eV", "whole_molecule": {"held_by": "2 bonds between its S and the face's Ru", "shortest_distances_Å": {"its S to the face's Ru": 2.31}, "bader_charge_of_the_bound_molecule_e": 0.01, "binding_energy_eV": {"r²SCAN+rVV10": -1.8, "rev-vdW-DF2": -1.57, "optB88-vdW": -1.47, "spread": "0.33 eV (18%)"}, "vibrations": "calculated", "desorption": {"log10_prefactor_per_second_at_250_C": 17.2, "log10_rate_constant_per_second": {"r²SCAN+rVV10": [-3.0, 0.9, 3.5], "rev-vdW-DF2": [-0.3, 3.0, 5.3], "optB88-vdW": [0.9, 4.0, 6.1], "spread": [3.9, 3.1, 2.6]}}}, "fastest_reaction_by_r²SCAN+rVV10_at_250_C": {"equation": "MeSH → SMe* + H*, by S–H scission", "sort": "scission of its S–H bond", "lengths_at_its_top_Å": {"S–H, parting": 1.43}, "bader_charge_of_the_gas's_atoms_at_its_end_e": -0.52, "barrier_eV": {"r²SCAN+rVV10": 0.17, "rev-vdW-DF2": 0.18, "optB88-vdW": 0.22, "spread": "0.05 eV (29%)"}, "top_eV": {"r²SCAN+rVV10": -1.63, "rev-vdW-DF2": -1.39, "optB88-vdW": -1.25, "spread": "0.38 eV (23%)"}, "vibrations": "calculated", "log10_prefactor_per_second_at_250_C": 12.5}, "log10_rate_of_the_fastest_reaction_per_site_per_second": {"r²SCAN+rVV10": [5.6, 5.5, 5.5], "rev-vdW-DF2": [5.6, 5.5, 5.5], "optB88-vdW": [5.6, 5.5, 5.5], "spread": [0.0, 0.0, 0.0]}, "other_reactions": [{"equation": "MeSH → CH₃S* + H*"}, {"equation": "MeSH → CH₃S* + H*, by C–H scission", "doubts": ["Some of these results are doubtful; see the notes after them."], "r²SCAN+rVV10": {"top_eV": -1.2}, "notes_on_the_results": {"doubts": ["Its reaction energy is that of a lower form of the product, to which no way was calculated."]}}]}, "Si₃N₄": {"cell": "1.16 nm², 105 atoms before the gas, 1×1 k-points and 510 eV", "whole_molecule": {"held_by": "1 hydrogen bond between its H and the face's N and 1 hydrogen bond between its S and the face's H", "shortest_distances_Å": {"its H to the face's N": 1.98, "its S to the face's H": 2.46}, "bader_charge_of_the_bound_molecule_e": -0.04, "binding_energy_eV": {"r²SCAN+rVV10": -0.61, "rev-vdW-DF2": -0.58, "optB88-vdW": -0.67, "HSE06-D3(BJ)": -0.7, "ωB97M-V": -0.57, "spread": "0.13 eV (21%)"}, "vibrations": "calculated", "desorption": {"log10_prefactor_per_second_at_250_C": 16.0, "log10_rate_constant_per_second": {"r²SCAN+rVV10": [9.8, 11.0, 11.8], "rev-vdW-DF2": [10.3, 11.4, 12.1], "optB88-vdW": [9.2, 10.5, 11.3], "HSE06-D3(BJ)": [8.8, 10.2, 11.1], "ωB97M-V": [10.3, 11.4, 12.1], "spread": [1.5, 1.2, 1.0]}}}, "fastest_reaction_by_r²SCAN+rVV10_at_250_C": {"equation": "NH₂* + MeSH → SMe* + NH₃", "sort": "condensation of its S–H with the face's N–H group", "lengths_at_its_top_Å": {"S–H, parting": 2.28, "H–N, forming": 1.03, "Si–S, forming": 2.82}, "barrier_eV": {"r²SCAN+rVV10": 1.12, "rev-vdW-DF2": 1.03, "optB88-vdW": 1.09, "HSE06-D3(BJ)": 1.1, "ωB97M-V": 1.14, "spread": "0.11 eV (10%)"}, "top_eV": {"r²SCAN+rVV10": 0.5, "rev-vdW-DF2": 0.45, "optB88-vdW": 0.42, "HSE06-D3(BJ)": 0.39, "ωB97M-V": 0.56, "spread": "0.17 eV (34%)"}, "desorption_barrier_of_the_by_product_eV": {"r²SCAN+rVV10": 0.56, "rev-vdW-DF2": 0.53, "optB88-vdW": 0.58, "HSE06-D3(BJ)": 0.58, "ωB97M-V": 0.57, "spread": "0.05 eV (9%)"}, "vibrations": "calculated", "log10_prefactor_per_second_at_250_C": 11.8}, "log10_rate_of_the_fastest_reaction_per_site_per_second": {"r²SCAN+rVV10": [-5.3, -5.1, -4.1], "rev-vdW-DF2": [-5.9, -4.6, -3.7], "optB88-vdW": [-4.9, -4.3, -3.4], "HSE06-D3(BJ)": [-4.9, -4.1, -3.2], "ωB97M-V": [-6.2, -5.7, -4.6], "spread": [1.3, 1.6, 1.4]}, "other_reactions": [{"equation": "MeSH → SMe* + H*, by S–H scission, opening one of the face's Si–N bonds", "notes_on_the_results": {"doubts": ["At 250 °C its product mostly falls back."]}}]}}, "inhibitor_layers": {"Ru(0001)": {"form": "a layer of CH₃S from MeSH, held by S–Ru bonds (MeSH → CH₃S* + ½ H₂)", "molecules_in_the_cell": 10, "molecules_per_nm2": 6.3, "height_Å": 4.0, "bonds_to_the_face": {"S–Ru": {"for_each_molecule": 3.0, "mean_Å": 2.44}}, "share_of_the_face_hidden_from_above": 0.89, "widest_opening_from_above_Å": 1.0, "widest_opening_with_one_missing_Å": 2.1, "energy_of_adding_the_first_eV": {"r²SCAN+rVV10": -2.59, "rev-vdW-DF2": -2.38, "optB88-vdW": -2.28, "spread": "0.31 eV (12%)"}, "loss_by_heat": {"equation": "CH₃S* → CH₃* + S*", "doubts": ["Some of these results are doubtful; see the notes after them."], "top_eV": {"r²SCAN+rVV10": 0.57, "rev-vdW-DF2": 0.61, "optB88-vdW": 0.73, "spread": "0.16 eV (28%)"}, "reaction_energy_eV": {"r²SCAN+rVV10": -0.09, "rev-vdW-DF2": -0.02, "optB88-vdW": 0.04, "spread": "0.13 eV"}, "vibrations": "calculated and estimated", "log10_rate_of_crossing_its_top_per_molecule_per_second": {"r²SCAN+rVV10": [6.4, 7.6, 8.4], "rev-vdW-DF2": [5.8, 7.1, 8.0], "optB88-vdW": [4.4, 6.0, 7.1], "spread": [2.0, 1.6, 1.3]}, "notes_on_the_results": {"doubts": ["By r²SCAN+rVV10 at 250 °C its product mostly falls back, so its rate of crossing is an upper limit on its decomposing by this path.", "In CH₃S* → CH₃* + S* nothing was followed to the gas. Its products lie where the path ended, which may be far above their lowest places. So the molecule may decompose nearly as fast as it crosses that top."]}}, "loss_by_H₂": {"equation": "CH₃S* + H₂ → MeSH + H*", "doubts": ["Some of these results are doubtful; see the notes after them."], "top_eV": {"r²SCAN+rVV10": 0.59, "rev-vdW-DF2": 0.7, "optB88-vdW": 0.87, "spread": "0.28 eV (47%)"}, "note": "In r²SCAN+rVV10 its top is crossed far faster than this, and the rate is set by the escape of what leaves.", "reaction_energy_with_the_by_product_adsorbed_eV": {"r²SCAN+rVV10": 0.28, "rev-vdW-DF2": 0.51, "optB88-vdW": 0.65, "spread": "0.37 eV (132%)"}, "reaction_energy_with_the_by_product_in_the_gas_eV": {"r²SCAN+rVV10": 1.38, "rev-vdW-DF2": 1.45, "optB88-vdW": 1.59, "spread": "0.21 eV (15%)"}, "vibrations": "calculated", "log10_rate_per_molecule_per_second": {"r²SCAN+rVV10": [-8.0, -5.0, -2.9], "rev-vdW-DF2": [-8.9, -5.6, -3.5], "optB88-vdW": [-10.6, -7.0, -4.6], "spread": [2.6, 2.0, 1.7]}, "notes_on_the_results": {"doubts": ["The layer is crowded, in that its weakest molecule gains 1.0 eV less than a lone one in r²SCAN+rVV10. Any one molecule's loss can relieve that, so a fast loss may only thin the layer."]}}}, "Si₃N₄": {"form": "a layer of CH₃S from MeSH, held by S–Si bonds, in place of some of the face's NH₂ (MeSH + NH₂* → CH₃S* + NH₃)", "molecules_in_the_cell": 4, "molecules_per_nm2": 3.4, "height_Å": 2.1, "bonds_to_the_face": {"S–Si": {"for_each_molecule": 1.0, "mean_Å": 2.16}}, "share_of_the_face_hidden_from_above": 0.61, "widest_opening_from_above_Å": 3.7, "widest_opening_with_one_missing_Å": 5.1, "face's_protons_left_in_the_cell": {"N–H": 7}, "energy_of_adding_the_first_eV": {"r²SCAN+rVV10": -0.2, "rev-vdW-DF2": -0.24, "optB88-vdW": -0.26, "HSE06-D3(BJ)": -0.36, "ωB97M-V": -0.22, "spread": "0.16 eV (80%)"}, "notes_on_the_results": {"doubts": ["By r²SCAN+rVV10 this form wouldn't be taken up in 100 s at 100 Pa and then stay for a second, between 100 and 300 °C, so the layer may not form."]}}}, "precursor_on_a_full_layer": {"Ru(0001)": {"note": "These take the layer as given, though r²SCAN+rVV10 doesn't show it to stay at 150 or 250 or 350 °C.", "cell": "1.57 nm², with 150 atoms in the slab and its layer, 2×2 k-points and a cutoff of 510 eV", "not_searched": ["The clean face's reaction Ru(EtCp)₂ → Ru(EtCp)* + EtCp* wasn't searched here."], "whole_molecule": {"held_by": "no bond or hydrogen bond, going by distances", "shortest_distances_Å": {"its H to an inhibitor's S": 2.71}, "height_of_its_Ru_above_the_undisturbed_layer's_highest_heavy_atom_Å": 3.2, "bader_charge_of_the_bound_molecule_e": 0.01, "binding_energy_eV": {"r²SCAN+rVV10": -0.68, "rev-vdW-DF2": -0.48, "optB88-vdW": -0.68, "spread": "0.20 eV (29%)"}, "vibrations": "estimated", "desorption": {"log10_prefactor_per_second_at_250_C": 18.2, "log10_rate_constant_per_second": {"r²SCAN+rVV10": [11.5, 12.8, "at once"], "rev-vdW-DF2": ["at once", "at once", "at once"], "optB88-vdW": [11.4, 12.8, "at once"]}}}, "fastest_reaction_by_r²SCAN+rVV10_at_250_C": {"equation": "Ru(EtCp)₂ → C₁₄H₁₇Ru* + H*, by C–H scission", "doubts": ["Some of these results are doubtful; see the notes after them."], "sort": "scission of one of its C–H bonds", "lengths_at_its_top_Å": {"C–H, parting": 1.59}, "reaction_energy_eV": {"rev-vdW-DF2": 2.89, "optB88-vdW": 2.71}, "vibrations": "estimated", "log10_prefactor_per_second_at_250_C": 12.1, "notes_on_the_results": {"doubts": ["By r²SCAN+rVV10 at 250 °C its H could return within a second, so its rate holds only if that H is carried off.", "The search moved inhibitors by up to 2.3 Å across the face, and the energies include that. No barrier to those moves was calculated, so the layer may block more than this shows."]}}}, "Si₃N₄": "It wasn't calculated, since this layer isn't shown to stay at any of these temperatures, by any of the methods."}, "precursor_on_a_layer_with_one_molecule_missing": {"Ru(0001)": {"note": "These take the layer as given, though r²SCAN+rVV10 doesn't show it to stay at 150 or 250 or 350 °C.", "cell": "1.57 nm², with 145 atoms in the slab and its layer, 2×2 k-points and a cutoff of 510 eV", "not_searched": ["The clean face's reaction Ru(EtCp)₂ → Ru(EtCp)* + EtCp* wasn't searched here."], "whole_molecule": {"held_by": "no bond or hydrogen bond, going by distances", "shortest_distances_Å": {"its H to an inhibitor's S": 2.72}, "height_of_its_Ru_above_the_undisturbed_layer's_highest_heavy_atom_Å": 2.6, "bader_charge_of_the_bound_molecule_e": -0.01, "binding_energy_eV": {"r²SCAN+rVV10": -0.83, "rev-vdW-DF2": -0.67, "optB88-vdW": -0.93, "spread": "0.26 eV (31%)"}, "vibrations": "estimated", "desorption": {"log10_prefactor_per_second_at_250_C": 18.2, "log10_rate_constant_per_second": {"r²SCAN+rVV10": [9.7, 11.4, 12.5], "rev-vdW-DF2": [11.6, 12.9, "at once"], "optB88-vdW": [8.5, 10.4, 11.6], "spread": [3.1, 2.5, null]}}}, "fastest_reaction_by_r²SCAN+rVV10_at_250_C": {"equation": "Ru(EtCp)₂ → C₁₄H₁₇Ru* + H*, by C–H scission", "doubts": ["Some of these results are doubtful; see the notes after them."], "sort": "scission of one of its C–H bonds", "lengths_at_its_top_Å": {"C–H, parting": 1.68}, "barrier_eV": {"r²SCAN+rVV10": 1.42, "rev-vdW-DF2": 1.37, "optB88-vdW": 1.42, "spread": "0.05 eV (4%)"}, "top_eV": {"r²SCAN+rVV10": 0.59, "rev-vdW-DF2": 0.7, "optB88-vdW": 0.49, "spread": "0.21 eV (36%)"}, "reaction_energy_eV": {"r²SCAN+rVV10": -0.03, "rev-vdW-DF2": 0.15, "optB88-vdW": -0.06, "spread": "0.21 eV"}, "vibrations": "estimated", "log10_prefactor_per_second_at_250_C": 12.8, "notes_on_the_results": {"doubts": ["By r²SCAN+rVV10 at 250 °C its H could return within a second, so its rate holds only if that H is carried off."]}}, "log10_rate_of_the_fastest_reaction_per_site_per_second": {"r²SCAN+rVV10": [-7.2, -6.1, -5.4], "rev-vdW-DF2": [-8.5, -7.2, -6.3], "optB88-vdW": [-6.0, -5.1, -4.5], "spread": [2.5, 2.1, 1.8]}, "other_reactions": [{"equation": "[CH₃S]* + Ru(EtCp)₂ → EtCp* + [CH₃S]Ru(EtCp), where the inhibitor's group is in square brackets", "r²SCAN+rVV10": {"reaction_energy_with_the_by_product_in_the_gas_eV": 3.89}, "notes_on_the_results": {"doubts": ["It rises to its products, with no saddle.", "In the learned potential its products didn't keep the equation's bonds while they lay together on the surface, so only their energy apart is given."]}}]}, "Si₃N₄": "It wasn't calculated, since this layer isn't shown to stay at any of these temperatures, by any of the methods."}, "comparison": {"about": "These are calculated steps on ideal slabs, and no forecast of whether or where a film grows, even where the methods agree. A rule that we built on such steps called 22 of 50 published cases of selective deposition rightly (44%), where always saying “no selectivity” gets 25. What follows comes from the same states as the rates above. The precursor's uptake is how often an empty site gains it for at least a second. Where the bound molecule stays that long, every collision is assumed to count, less any that a calculated saddle before that state turns back. Otherwise it's the collisions times the chance of its likeliest reaction that leaves its central atom there. It has a range where a product can fall back or carry that atom off, or where the whole molecule, if it ignored its neighbours, would fill most sites but leaves within a second, as the further step that uses that state up takes a second or no time. Where r²SCAN+rVV10 has a by-product leave within that second, its calculated exit is the further step, and gives no range. By our own criterion the inhibitor stays where a lone molecule takes the layer's form within 100 s at 100 Pa, and then can't return to the gas within a second. A form that loses an H to a metal, or an acidic one to a bare metallic nitride's N or a metal's adsorbed O (whose hop to the metal is assumed), stays instead unless it's over 0.2 eV uphill in free energy, with that H adsorbed or gone as H₂ at 0.1 Pa, and always where we lack the H's energy. The layer is then taken to be complete, unless heat removes one of its molecules, or takes one over the top of a scission on a metal (other than a β hydrogen's), within a second, which may only thin it, and the precursor then has no rate. Nor has it where a form that wouldn't last crosses such a top, or loses one of two fragments other than H, sooner than it returns to the gas. Otherwise, where no form stays the surface is taken to be clean, though a few molecules may still break there, and where only another form does, whose layer wasn't calculated, the precursor has no rate. A layer is full by our own cut-off on what a further molecule gains, and a missing molecule's site is as it was before the inhibitor came. Further bonds, cross-links and reactions of a molecule's leftover ligands are left out, and only a few sorts of loss were searched. A form that has given off a by-product is assumed not to return, though on a hydroxylated oxide it might, by taking a neighbouring OH's proton.", "the_inhibitor's_fate": {"Ru(0001)": {"r²SCAN+rVV10": ["thins or decomposes", "thins or decomposes", "thins or decomposes"], "rev-vdW-DF2": ["thins or decomposes", "thins or decomposes", "thins or decomposes"], "optB88-vdW": ["thins or decomposes", "thins or decomposes", "thins or decomposes"]}, "Si₃N₄": {"r²SCAN+rVV10": ["reacts too slowly to stay", "reacts too slowly to stay", "reacts too slowly to stay"], "rev-vdW-DF2": ["reacts too slowly to stay", "reacts too slowly to stay", "reacts too slowly to stay"], "optB88-vdW": ["reacts too slowly to stay", "reacts too slowly to stay", "reacts too slowly to stay"], "HSE06-D3(BJ)": ["reacts too slowly to stay", "reacts too slowly to stay", "reacts too slowly to stay"], "ωB97M-V": ["reacts too slowly to stay", "reacts too slowly to stay", "reacts too slowly to stay"]}}, "log10_of_the_precursor's_uptake_on_Ru(0001)_over_that_on_Si₃N₄": {"without the inhibitor": {"r²SCAN+rVV10": [24.2, 20.6, 18.1], "rev-vdW-DF2": [24.3, 20.7, 18.2], "optB88-vdW": [20.4, 17.5, 15.5], "spread": [3.9, 3.2, 2.7]}}, "at_250_C": {"the inhibitor": "By r²SCAN+rVV10, on Ru(0001) the inhibitor thins or decomposes, and on Si₃N₄ it reacts too slowly to stay. On Ru(0001) heat breaks up a better-held molecule of the layer in very roughly 10^-8 s (CH₃S* → CH₃* + S*, -0.1 eV), though its fragments may rejoin. What that leaves can differ from the calculated gap.", "without the inhibitor": "By r²SCAN+rVV10, on Ru(0001) the precursor binds by 3.2 eV and stays, and is assumed to be taken up at every collision, which is an upper limit, as any barrier on its way in is left out. On Ru(0001) its bound state already has a bond far longer than in the gas, and so is partly reacted. On Si₃N₄ the precursor is taken up by reacting (N–H* + Ru(EtCp)₂ → N–Ru(EtCp)* + EtCpH), at under 10^-10 s⁻¹. On Si₃N₄ part of that reaction's way has no calculated top, so the rate may be too high. On Si₃N₄ that reaction may have an easier way than the one that is given, so the rate may be too low. Its calculated uptake is at least tenfold faster on Ru(0001) by all 3 methods."}}, "run_times": {"about": "Measured hours of all the calculations that this pair draws on, most of which other records share. A card is a GPU.", "programs": ["dft", "dft", "PET-MAD-S 1.6.0", "simple-dftd3 1.7"], "r²SCAN+rVV10": {"core_hours": 1909.01, "card_hours": 0.31}, "rev-vdW-DF2": {"core_hours": 234.42}, "optB88-vdW": {"core_hours": 259.76}, "HSE06-D3(BJ)": {"core_hours": 11.93, "card_hours": 0.08}, "ωB97M-V": {"core_hours": 23.98, "card_hours": 0.13}, "searches, and other runs": {"core_hours": 674.95, "card_hours": 0.28}}}